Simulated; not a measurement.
{"formula": "CuGaSnSe4", "space_group": "I-4", "property": "band gap under pressure", "method": {"name": "r²SCAN+rVV10, from cells of slightly less and more volume with the shape and atoms relaxed, at 0 K", "program": "dft", "known_error": "In our tests of r²SCAN on nine mostly stiff crystals without moments, the gap's dE/d ln V was on average 1.0 eV from the measured one and its dE/dP 7 meV per GPa, though a soft crystal's error per GPa can be many times that."}, "notes": ["The slopes leave out spin–orbit coupling, which can change them.", "The remaining notes are on the crystal's structure and ground state.", "r²SCAN+rVV10 puts Cu's and Ag's filled d levels too high, so such a compound's gap is typically 0.6 to 1.1 eV too narrow, and can close."], "caution": "Some of these results are doubtful; see the notes after them.", "values": {"gap_slope_with_pressure_meV_per_GPa": null, "gap_slope_with_log_volume_eV": null, "least_direct_gap_slope_with_log_volume_eV": null, "hydrostatic_bulk_modulus_GPa": 42.6}, "structure": {"cell": {"a": 5.562, "c": 11.108}, "sites": [["Cu", "2a", 0, 0, 0], ["Ga", "2b", 0, 0, 0.5], ["Sn", "2c", 0, 0.5, 0.25], ["Se", "8g", 0.2249, 0.2737, 0.8746]], "relaxed_in": "r²SCAN+rVV10", "starting_structure": "a calculated one from the Materials Project"}, "ground_state": {"method": "r²SCAN+rVV10", "program": "dft", "energy_above_hull_meV_per_atom": 12, "band_gap_eV": 0.78, "band_gap_with_spin_orbit_eV": 0.71, "magnetic_order": "none"}, "notes_on_the_results": {"notes": ["With 2% less and more volume (steps of 0.02 in ln V), and the shape and atoms relaxed, the pressure changes by +0.89 and −0.82 GPa, which is a bulk modulus of 42.6 GPa. Each 1% of volume changes a by 0.35% and c by 0.29%.", "The r²SCAN+rVV10 gap changes by −7 meV when squeezed and by −15 meV when stretched. Those make no single slope. The squeezed side alone gives a dE/d ln V of 0.37 eV and the stretched side −0.77, and neither counts as a result.", "The least direct gap changes by −7 meV when squeezed and by −15 meV when stretched. Those make no single slope. The squeezed side alone gives a dE/d ln V of 0.37 eV and the stretched side −0.77, and neither counts as a result."]}, "run_times": {"this_property": ["r²SCAN+rVV10 relaxation in a fixed cell, 5 runs (7 atoms, 245 k-points): from 6 s (1 step) to 15 s (4 steps) on 16 vCPUs (AMD EPYC), summing to 53 s.", "r²SCAN+rVV10 single point with band energies, 3 runs (7 atoms, 128 k-points): from 16 s (bands at 24 k-points) to 20 s (bands at 44 k-points) on 4 vCPUs (AMD EPYC), summing to 53 s.", "Together these used 18 vCPU-minutes."]}}